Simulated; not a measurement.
{"formula": "BaSrSi2", "space_group": "Pmc2_1", "property": "optical response and colour of a metal", "method": {"name": "r²SCAN", "program": "dft", "known_error": "In our tests on 21 metals, its reflectance near 633 nm missed the measured one by 4 percentage points in the median, but by 19 to 28 in copper, TiN and AuAl₂, and in an earlier test by 38 in VN."}, "notes": ["The spectrum is that of independent particles, without local fields or spin–orbit coupling. The free electrons' damping isn't calculated, but taken as 0.1 eV. The transitions between bands are smeared by 0.1 eV, and their lifetimes, which would smooth peaks and dips, are left out.", "A reflectance is a flat surface's at normal incidence, and the colour is that of its mirror reflection in daylight. They and ε are means over polarisations. The film is free-standing and has that mean ε, and the sunlight is AM1.5G. The sphere is far smaller than the wavelength, and a value for a range is a mean over photon energy. The dip is the lowest clear local minimum from 390 to 750 nm, and its place is only rough.", "The lowest plasmon is taken as the first energy at which ε₁ rises through zero with an ε₂ under 2, or under 5 if that zero is sharp. The strongest peak of energy loss can lie far higher. Over 8 eV ε₁ often grazes zero, so the plasmon can be many eV wide, and another zero could have counted. Its energy hasn't been tested against measurement."], "caution": "The crystal's structure or ground state is in some doubt; see the notes after the results.", "structure": {"cell": {"a": 4.095, "b": 6.306, "c": 9.159}, "sites": [["Ba", "2a", 0, 0.1437, 0], ["Sr", "2b", 0.5, 0.3578, 0.3633], ["Si", "2a", 0, 0.3629, 0.651], ["Si", "2b", 0.5, 0.1548, 0.7059]], "relaxed_in": "r²SCAN", "starting_structure": "a calculated one from the Alexandria database"}, "values": {"unscreened_plasma_energy_of_free_electrons_eV": 1.68, "least_unscreened_plasma_energy_over_polarisations_eV": 1.16, "polarisation_of_plasmon_and_onset": "along a", "lowest_plasmon_eV": 11.17, "interband_onset_eV": null, "reflectance_percent": {"450 nm": 44, "550 nm": 32, "633 nm": 42, "650 nm": 42}, "permittivity_at_633_nm": {"ε1": 7.7, "ε2": 14}, "dip_in_reflectance": {"wavelength_nm": 540, "reflectance_percent": 32}, "interband_ε2": {"0.5 eV": 9.9, "0.75 eV": 11, "1 eV": 15, "1.25 eV": 10, "1.5 eV": 7.5, "2 eV": 14, "3 eV": 14, "5 eV": 6.4}, "colour_CIELAB": {"L*": 66, "a*": 11, "b*": -9, "C*": 14}, "sunlight_absorbed_by_an_opaque_piece_percent": 61, "daylight_through_a_10_nm_film_percent": 41, "width_of_hyperbolic_range_eV": 0.0, "absorption_of_a_small_sphere_in_water_um2_per_um3": {"400 to 700 nm": 12, "700 to 1350 nm": 5.0}, "mean_interband_ε2_from_800_to_2500_nm": 11}, "ground_state": {"method": "r²SCAN", "program": "dft", "energy_above_hull_meV_per_atom": 26, "magnetic_order": "none"}, "notes_on_the_results": {"notes": ["The free electrons' plasma energy is 1.68 eV (2.2 along a, 1.2 along b and 1.4 along c). The plasmon is given for light polarised along a, where the crystal conducts best. That polarisation's ε₁ first rises through zero at 0.40 eV, but with an ε₂ of 13 that is too damped to count as a plasmon. The lowest zero that is sharp, or has little loss, is the plasmon at 11.17 eV.", "Up to 8 eV, the mean ε₂ of the transitions between bands has local peaks of 15 at 1.0 eV, 14 at 1.9 eV and 16 at 2.8 eV. For light polarised along a, the ε₂ of the transitions between bands is already over 1 at 0.3 eV, the lowest energy that is looked at, so no onset is given. A clear window, in which it stays under 1 just above the plasmon, is looked for only where the plasmon lies under 5 eV.", "At 633 nm, by axis, ε is 8.0 + 21i along a, 8.6 + 12i along b and 6.4 + 11i along c. Depending on the polarisation, it reflects 50% along a, 39% along b and 37% along c, a contrast of 13 points.", "Between 0.5 and 5 eV, a small sphere of it in water absorbs with its most prominent peak at 2.16 eV, where its cross-section for each volume is 13 μm² per μm³ and ε is 1.7 + 13i for the polarisation that absorbs most. By 5 eV that cross-section has risen further, to 79. The sphere's plasmon needs ε₁ near −3.5 and a small ε₂.", "From 3.04 eV to 4.49 eV, ε₁ is negative for one polarisation and positive for another, and that is the widest of several such stretches. But to count as hyperbolic it has to be larger in size than ε₂ in both, and no such range is 0.05 eV wide. Within that stretch it comes nearest at 3.73 eV, where ε is −3.5 + 12i along a, 1.6 + 11i along b and 3.0 + 10i along c.", "The remaining notes are on the crystal's structure and ground state.", "Another structure of this formula, one from our own calculations in space group Pmmn, lies 25 meV per atom below the crystal."]}, "run_times": {"this_property": ["r²SCAN single point with independent-particle optics (8 atoms, 280 k-points, 140-point k-mesh for the optics, 114 bands, k·p interpolation between the k-points): 48 s on 4 vCPUs (AMD EPYC)."]}}